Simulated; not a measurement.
{"formula": "Sr2BiH", "space_group": "P4/nmm", "property": "orbital make-up of the electronic states", "method": {"name": "r²SCAN+rVV10, with Löwdin's projections of the states", "program": "our DFT code", "known_error": "In our tests on 61 crystals, our DFT code and VASP agreed within 0.05 eV on a centre and 1 point on a share nine times in ten, but another choice of orbitals often changes a share by 10 to 60% of itself, and typically moves a centre by 0.1 eV, or by 0.3 for an early metal's d and 0.7 for a metal's p."}, "notes": ["Our DFT code projects the states on free atoms' orbitals, made orthogonal by Löwdin's method, and our own script averages over energy, so counts and shares are approximate.", "A shell's centre is the mean energy of the middle 80% of its filled states, over all its element's atoms, and its marks are the means around their 10% and 90% points. Its count includes its share of the bonds, so a formally empty shell has one too.", "Energies are from the valence-band top, and states are counted down to −12 eV, or −17 for Bi 6s and Bi 6p. A shell may have gaps between its marks, so its centre is a mean and needn't be a level. Weight in a distant band can pull a mark far out, and the centre too.", "The shares of the highest filled and the lowest empty state are means over any states that are degenerate with them. Those within 0.3 eV can differ, since a flatter band nearby can outweigh that state.", "The rest of the states lies in shells that aren't named, such as most elements' outer s, or in no orbital, as between the atoms. Most metals' empty p shells aren't projected on, so their neighbours' counts and shares take in part of that weight.", "The empty d shell of Sr is projected on for the shares, and not for the counts.", "The d shell of Sr is wide enough to take in part of the neighbours' states, so its weight in the filled states can be too high.", "These states are calculated without spin–orbit coupling, which would split Bi 6p.", "The remaining notes are on the crystal's structure and ground state.", "Without spin–orbit coupling, the gap in r²SCAN+rVV10 of a compound of Pb, Bi or Po can be far wider than the real one, as it is in PbTe and Bi₂Te₃.", "With spin–orbit coupling a gap in r²SCAN+rVV10 is usually too narrow, so it needn't be nearer the real one than the gap without."], "values": {"filled_shells": {"Bi 6s": {"electrons_per_atom": 1.8, "centre_eV": -9.7, "lower_mark_eV": -9.8, "upper_mark_eV": -9.5}, "Bi 6p": {"electrons_per_atom": 4.9, "centre_eV": -1.1, "lower_mark_eV": -1.9, "upper_mark_eV": -0.5}, "H 1s": {"electrons_per_atom": 1.7, "centre_eV": -3.89, "lower_mark_eV": -4.5, "upper_mark_eV": -1.8}}, "shares_within_0.3_eV_of_the_valence_band_top_percent": {"Bi 6p": 77, "Sr 4d": 16, "H 1s": 4, "the rest": 3}, "shares_within_0.3_eV_of_the_conduction_band_bottom_percent": {"Sr 4d": 80, "Bi 6p": 8, "the rest": 12}, "shares_of_the_highest_filled_state_percent": {"Bi 6p": 69, "H 1s": 16, "Sr 4d": 12, "the rest": 3}, "shares_of_the_lowest_empty_state_percent": {"Sr 4d": 79, "Bi 6p": 9, "the rest": 12}}, "structure": {"origin_choice": 2, "cell": {"a": 4.901, "c": 9.252}, "sites": [["Sr", "2a", 0.75, 0.25, 0], ["Sr", "2c", 0.25, 0.25, 0.3528], ["Bi", "2c", 0.25, 0.25, 0.7233], ["H", "2c", 0.25, 0.25, 0.0848]], "relaxed_in": "r²SCAN+rVV10", "starting_structure": "a calculated one, made by putting other elements into a structure from the Materials Project or the Crystallography Open Database and relaxing it with the learned potential PET-OMat"}, "ground_state": {"method": "r²SCAN+rVV10", "program": "our DFT code", "energy_above_hull_meV_per_atom": 0, "magnetic_order": "none"}, "run_times": {"this_property": ["Our DFT code, r²SCAN+rVV10 single point with density of states, 2 runs (8 atoms, 75 k-points, 864-point k-mesh for the density of states): 17 to 20 s each on 16 vCPUs (Intel Xeon).", "Of these, the runs added for the analysis of the shells (methods run: r²SCAN+rVV10) used 4.5 vCPU-minutes.", "Of these, the runs added for the analysis of the band edges (methods run: r²SCAN+rVV10) used 5.3 vCPU-minutes.", "A calculation may also rest on runs that weren't added for it."]}}